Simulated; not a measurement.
{"formula": "BiCoSe2", "space_group": "R-3m", "property": "optical response and colour of a metal", "method": {"name": "r²SCAN", "program": "dft", "known_error": "In our tests on 21 metals, its reflectance near 633 nm missed the measured one by 4 percentage points in the median, but by 19 to 28 in copper, TiN and AuAl₂, and in an earlier test by 38 in VN."}, "notes": ["The spectrum is that of independent particles, without local fields or spin–orbit coupling. The free electrons' damping isn't calculated, but taken as 0.1 eV. The transitions between bands are smeared by 0.1 eV, and their lifetimes, which would smooth peaks and dips, are left out.", "A reflectance is a flat surface's at normal incidence, and the colour is that of its mirror reflection in daylight. They and ε are means over polarisations. The film is free-standing and has that mean ε, and the sunlight is AM1.5G. The sphere is far smaller than the wavelength, and a value for a range is a mean over photon energy. The dip is the lowest clear local minimum from 390 to 750 nm, and its place is only rough.", "The lowest plasmon is taken as the first energy at which ε₁ rises through zero with an ε₂ under 2, or under 5 if that zero is sharp. The strongest peak of energy loss can lie far higher. Over 8 eV ε₁ often grazes zero, so the plasmon can be many eV wide, and another zero could have counted. Its energy hasn't been tested against measurement.", "The remaining notes are on the crystal's structure and ground state.", "r²SCAN puts the magnetic metals Cr, Fe and Co too low in energy beside many of their compounds, so this crystal's energy above the hull may be too high."], "structure": {"cell": {"a": 3.537, "c": 24.978}, "sites": [["Bi", "3a", 0, 0, 0], ["Co", "3b", 0, 0, 0.5], ["Se", "6c", 0, 0, 0.1181]], "relaxed_in": "r²SCAN", "starting_structure": "a calculated one from the Alexandria database"}, "values": {"unscreened_plasma_energy_of_free_electrons_eV": 4.71, "least_unscreened_plasma_energy_over_polarisations_eV": 1.46, "polarisation_of_plasmon_and_onset": "across c", "lowest_plasmon_eV": 18.96, "interband_onset_eV": 0.38, "reflectance_percent": {"450 nm": 51, "550 nm": 52, "633 nm": 51, "650 nm": 52}, "permittivity_at_633_nm": {"ε1": 2.4, "ε2": 18}, "dip_in_reflectance": {"wavelength_nm": 580, "reflectance_percent": 49}, "interband_ε2": {"0.5 eV": 4.8, "0.75 eV": 12, "1 eV": 18, "1.25 eV": 21, "1.5 eV": 25, "2 eV": 18, "3 eV": 12, "5 eV": 4.6}, "colour_CIELAB": {"L*": 77, "a*": -4, "b*": 0, "C*": 4}, "sunlight_absorbed_by_an_opaque_piece_percent": 43, "daylight_through_a_10_nm_film_percent": 23, "width_of_hyperbolic_range_eV": 0.58, "absorption_of_a_small_sphere_in_water_um2_per_um3": {"400 to 700 nm": 17, "700 to 1350 nm": 5.7}, "mean_interband_ε2_from_800_to_2500_nm": 17}, "ground_state": {"method": "r²SCAN", "program": "dft", "energy_above_hull_meV_per_atom": 69, "magnetic_order": "none"}, "notes_on_the_results": {"notes": ["The free electrons' plasma energy is 4.71 eV (5.7 across c and 1.5 along c). The plasmon is given for light polarised across c, where the crystal conducts best. That polarisation's ε₁ first rises through zero at 1.22 eV, but with an ε₂ of 19 that is too damped to count as a plasmon. The lowest zero that is sharp, or has little loss, is the plasmon at 18.96 eV.", "Up to 8 eV, the mean ε₂ of the transitions between bands has local peaks of 25 at 1.4 eV, 21 at 2.3 eV and 5.3 at 5.9 eV. For light polarised across c, the ε₂ of the transitions between bands first reaches 1 at 0.38 eV. A clear window, in which it stays under 1 just above the plasmon, is looked for only where the plasmon lies under 5 eV.", "At 633 nm, by axis, ε is −1.5 + 14i across c and 10 + 27i along c. Depending on the polarisation, it reflects 50% across c and 54% along c, a contrast of 4 points.", "Between 0.5 and 5 eV, a small sphere of it in water absorbs with its most prominent peak at 4.88 eV, where its cross-section for each volume is 117 μm² per μm³ and ε is −2.6 + 3.6i for the polarisation that absorbs most. The sphere's plasmon needs ε₁ near −3.5 and a small ε₂.", "From 0.3 eV, the lowest energy that is looked at, to 0.88 eV the crystal is hyperbolic: ε₁ is negative for one polarisation and positive for another, and in both larger in size than ε₂. The loss matters least at 0.44 eV, where ε is −131 + 39i across c and 28 + 4.6i along c. Its upper end is set by the negative ε₁, and just beyond it ε is −16 + 17i across c.", "The remaining notes are on the crystal's structure and ground state.", "Spin–orbit coupling takes the ground state's density of states at the Fermi level from 0.16 to 0.26 per eV per atom."]}, "run_times": {"this_property": ["r²SCAN single point with independent-particle optics (4 atoms, 722 k-points, 361-point k-mesh for the optics, 65 bands, k·p interpolation between the k-points): 34 s on 4 vCPUs (AMD EPYC)."]}}